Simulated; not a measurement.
{"material": "amorphous Al₆₃Si₃₁Ca₆ oxynitride with 49% N", "family": "silicate glasses and oxynitrides", "design": {"base": "Al", "second": "Ca", "second_percent": 6, "third": "Si", "third_percent": 31, "fourth": null, "fourth_percent": 0, "nitrogen": 49}, "nominal_atomic_percent": {"Al": 27.33, "Ca": 2.6, "N": 27.74, "O": 28.88, "Si": 13.45}, "method": "One cell of this glass, which learned potentials quenched from the melt and DFT then relaxed. One cell's values scatter about the glass's. Springs kept the hot anions from pairing. So fast a quench leaves more disorder than a real glass has, and the composition may really crystallise or unmix. VASP then calculated the cells in r²SCAN+rVV10 at one k-point, without spin. A cell counts as relaxed if no force is over 0.15 eV/Å. A learned potential proposes how the ions follow a strain or a field, and directions in which it slides are pinned. That can leave one cell's modulus a fifth too high. The moduli are Voigt's averages, an upper bound. Neighbours are counted within 1.32 times the cation's usual distance to its three nearest anions, and their means are over the cations. The mean bond length averages each kind of bond's median. The formation energy is from the elements' crystals and molecules, whose runs had their own cutoff and k-meshes, with no correction. The electrons' responses are plain r²SCAN's. The spectrum is of independent electrons on a finer mesh, with the empty bands raised by HSE06's shift. Tauc's line is fitted where α is 30,000 to 200,000 per cm, and no gap is given where it ends well below the cells' lowest transitions. The index is at 633 nm, from ε∞ in a finite field, with that spectrum's dispersion.", "check_against_measurements": {"summary": "Against measurements on dense films and bulk glasses of oxides and oxynitrides, this method's mean error, and its root-mean-square error in a change, were: density 1% low and 5% (45 cases); Young's modulus 18% low and 21% (29 cases); index 1% high and 3% (34 cases); dielectric constant κ 3% low and 37% (76 cases); Tauc gap 13% low and 23% (31 cases, and 1 with no value). Over amorphous materials of all sorts, they were 1% high and 2% for 50 bond lengths, and 1% high and 13% for 53 coordination numbers. No formation energy or thermal conductivity was compared.", "properties": {"density": {"bar": "met", "least_change_taken_as_resolved": "12%"}, "Young's modulus": {"bar": "missed, with an error in a change of 21% (23% among films), against a bar of 11% and 64% for predicting no change", "least_change_taken_as_resolved": "26%"}, "refractive index": {"bar": "missed, with an error in a change of 4.1% among films, against a bar of 3.5% and 19% for predicting no change", "least_change_taken_as_resolved": "7%"}, "dielectric constant κ": {"bar": "missed, with an error in a change of 37% (45% among films), against a bar of 15% and 90% for predicting no change", "least_change_taken_as_resolved": "57%"}, "Tauc gap": {"bar": "missed, with an error in a change of 23%, against a bar of 9% and 39% for predicting no change", "least_change_taken_as_resolved": "26%"}, "mean bond length": {"bar": "missed, with an error in a change of 2.7% among films, against a bar of 2% and 22% for predicting no change", "least_change_taken_as_resolved": "4%"}, "mean coordination number": {"bar": "missed, with an error in a change of 13% (15% among films), against a bar of 10% and 69% for predicting no change", "least_change_taken_as_resolved": "17%"}}}, "atoms_in_the_cell": {"Al": 28, "Ca": 3, "N": 28, "O": 29, "Si": 13}, "density_g_per_cm3": 3.031, "youngs_modulus_gpa": 175.242, "mean_coordination": 4.295, "mean_bond_length_angstrom": 1.852, "formation_energy_ev_per_atom": -2.183, "static_dielectric_constant": 10.491, "refractive_index": 1.861, "tauc_gap_ev": 4.861, "bulk_modulus_gpa": 126.958, "shear_modulus_gpa": 68.996, "electronic_dielectric_constant": 3.381, "hse06_gap_between_levels_at_gamma_ev": 3.884, "failures": [], "structure_from_the_learned_potential": {"cubic_cell_side_angstrom": 10.489, "positions_angstrom": {"Al": [[2.058, 7.691, 4.448], [7.045, 6.619, 9.123], [8.174, 2.239, 0.255], [7.983, 4.808, 6.533], [0.388, 2.809, 1.276], [4.553, 5.186, 4.168], [2.733, 3.941, 1.479], [4.525, 1.3, 7.766], [5.246, 2.041, 0.257], [4.034, 6.012, 8.567], [1.768, 4.8, 9.33], [3.041, 9.048, 7.599], [0.417, 8.626, 7.107], [4.153, 9.806, 0.019], [7.958, 9.008, 6.261], [5.771, 2.933, 5.292], [5.526, 4.111, 1.75], [3.173, 10.19, 2.924], [1.442, 7.294, 9.881], [5.046, 10.271, 5.209], [1.689, 5.7, 6.139], [4.648, 7.568, 5.777], [6.331, 10.165, 2.054], [0.969, 1.994, 3.652], [9.36, 0.094, 2.604], [1.286, 0.054, 0.613], [3.951, 6.575, 1.131], [6.47, 3.65, 8.518]], "Ca": [[8.134, 3.664, 3.275], [8.763, 9.084, 9.916], [9.474, 5.474, 0.677]], "N": [[9.705, 4.447, 6.856], [7.945, 6.931, 0.122], [5.623, 5.885, 1.315], [3.46, 9.211, 5.517], [0.332, 1.092, 1.937], [4.403, 7.587, 7.647], [0.746, 6.402, 1.808], [8.127, 3.173, 9.07], [9.92, 8.831, 2.706], [0.74, 8.797, 5.203], [10.016, 2.341, 4.91], [6.133, 9.222, 6.331], [1.587, 10.318, 7.071], [4.195, 3.89, 5.487], [0.163, 2.195, 7.753], [2.936, 2.151, 7.558], [4.159, 3.055, 1.158], [1.236, 3.659, 2.735], [2.199, 0.736, 4.155], [8.868, 10.342, 4.571], [2.933, 6.053, 10.115], [5.708, 6.649, 4.625], [8.432, 7.777, 4.993], [2.707, 4.958, 7.674], [0.793, 8.765, 0.371], [3.214, 5.483, 2.652], [0.239, 5.882, 9.282], [4.376, 10.066, 8.557]], "O": [[6.676, 2.903, 0.943], [1.71, 8.16, 8.332], [5.808, 3.934, 3.519], [5.172, 1.323, 6.079], [5.52, 0.317, 0.578], [7.834, 6.266, 2.723], [5.402, 2.288, 8.966], [1.486, 3.586, 0.115], [2.216, 8.521, 2.869], [9.222, 3.284, 1.241], [1.569, 0.81, 9.581], [5.002, 10.329, 3.371], [3.108, 6.62, 5.416], [8.222, 6.158, 7.791], [6.683, 8.496, 1.959], [7.949, 5.165, 4.881], [6.736, 8.38, 8.829], [7.881, 0.58, 1.785], [7.312, 2.088, 4.674], [4.143, 8.234, 0.614], [8.973, 0.916, 9.683], [0.323, 6.754, 6.804], [8.355, 1.241, 6.945], [1.553, 3.783, 5.816], [9.235, 9.011, 7.516], [1.058, 6.07, 4.403], [2.98, 0.075, 1.2], [6.645, 3.716, 6.755], [5.769, 5.338, 8.809]], "Si": [[0.723, 8.079, 1.919], [9.651, 8.782, 4.366], [8.634, 1.354, 5.312], [3.06, 3.582, 6.653], [7.394, 6.599, 4.304], [6.932, 6.954, 1.47], [1.556, 1.256, 8.045], [9.017, 1.915, 8.336], [0.087, 3.155, 6.316], [9.91, 5.812, 7.828], [1.935, 10.14, 5.404], [5.52, 8.867, 7.908], [1.476, 5.401, 2.959]]}}, "structure_relaxed_by_dft": {"cubic_cell_side_angstrom": 10.473, "positions_angstrom": {"Al": [[2.061, 7.687, 4.45], [7.032, 6.607, 9.105], [8.159, 2.214, 0.276], [7.97, 4.797, 6.523], [0.388, 2.795, 1.275], [4.535, 5.178, 4.167], [2.722, 3.932, 1.484], [4.529, 1.306, 7.753], [5.235, 2.035, 0.261], [4.025, 6.004, 8.556], [1.757, 4.797, 9.317], [3.037, 9.042, 7.575], [0.414, 8.625, 7.095], [4.149, 9.785, 0.013], [7.95, 9.021, 6.233], [5.769, 2.934, 5.282], [5.512, 4.097, 1.751], [3.17, 10.183, 2.908], [1.448, 7.292, 9.856], [5.042, 10.257, 5.195], [1.677, 5.688, 6.124], [4.645, 7.561, 5.766], [6.326, 10.149, 2.047], [0.977, 1.996, 3.649], [9.34, 0.091, 2.602], [1.281, 0.058, 0.61], [3.947, 6.556, 1.126], [6.465, 3.646, 8.518]], "Ca": [[8.114, 3.661, 3.254], [8.758, 9.059, 9.883], [9.46, 5.443, 0.672]], "N": [[9.704, 4.458, 6.833], [7.945, 6.915, 0.116], [5.622, 5.868, 1.306], [3.456, 9.196, 5.51], [0.34, 1.08, 1.948], [4.394, 7.577, 7.635], [0.732, 6.391, 1.811], [8.12, 3.164, 9.077], [9.899, 8.817, 2.702], [0.736, 8.792, 5.189], [10.004, 2.323, 4.903], [6.117, 9.196, 6.311], [1.578, 10.31, 7.056], [4.193, 3.886, 5.486], [0.165, 2.205, 7.744], [2.936, 2.147, 7.542], [4.144, 3.045, 1.159], [1.231, 3.654, 2.731], [2.212, 0.746, 4.149], [8.824, 10.304, 4.588], [2.924, 6.049, 10.096], [5.688, 6.64, 4.606], [8.415, 7.746, 4.993], [2.691, 4.955, 7.661], [0.79, 8.752, 0.367], [3.205, 5.476, 2.648], [0.238, 5.889, 9.268], [4.369, 10.057, 8.541]], "O": [[6.664, 2.894, 0.955], [1.715, 8.161, 8.317], [5.793, 3.926, 3.516], [5.172, 1.319, 6.069], [5.515, 0.313, 0.573], [7.83, 6.245, 2.715], [5.39, 2.293, 8.957], [1.472, 3.595, 0.121], [2.21, 8.509, 2.867], [9.209, 3.262, 1.251], [1.573, 0.807, 9.566], [4.999, 10.307, 3.362], [3.104, 6.615, 5.416], [8.201, 6.147, 7.776], [6.691, 8.483, 1.954], [7.917, 5.135, 4.868], [6.724, 8.368, 8.822], [7.869, 0.6, 1.783], [7.302, 2.089, 4.664], [4.139, 8.216, 0.616], [8.973, 0.906, 9.675], [0.329, 6.759, 6.794], [8.344, 1.245, 6.942], [1.554, 3.773, 5.799], [9.214, 8.999, 7.504], [1.053, 6.064, 4.4], [2.976, 0.069, 1.19], [6.637, 3.703, 6.756], [5.755, 5.331, 8.791]], "Si": [[0.718, 8.066, 1.914], [9.631, 8.748, 4.358], [8.617, 1.347, 5.305], [3.055, 3.578, 6.646], [7.376, 6.579, 4.296], [6.93, 6.937, 1.461], [1.557, 1.262, 8.031], [9.01, 1.917, 8.333], [0.087, 3.155, 6.3], [9.893, 5.818, 7.813], [1.936, 10.131, 5.392], [5.514, 8.854, 7.895], [1.469, 5.396, 2.957]]}}, "run_times": ["melt and quench on the learned potential PET-MAD-S 1.6 (with VASP's single points, to correct its pressure), 6 runs (99 to 102 atoms): 6,144 to 6,447 s each on 4 vCPUs (AMD EPYC).", "r²SCAN+rVV10 relaxation in VASP, 6 runs (99 to 102 atoms): 198 to 460 s each on 16 vCPUs (AMD EPYC).", "r²SCAN response to a field in VASP, 4 runs (99 to 102 atoms): 725 to 1,109 s each on 16 vCPUs (AMD EPYC).", "r²SCAN+rVV10 force constants in VASP, 4 runs (99 to 102 atoms): 398 to 531 s each on 16 vCPUs (AMD EPYC).", "r²SCAN+rVV10 elastic constants in VASP, 6 runs (99 to 102 atoms): 427 to 1,026 s each on 16 vCPUs (AMD EPYC, Intel Xeon).", "HSE06 levels in VASP, 4 runs (99 to 102 atoms): 128 to 185 s each on 16 vCPUs (AMD EPYC, Intel Xeon).", "r²SCAN optical spectrum in VASP, 4 runs (99 to 102 atoms): 364 to 415 s each on 16 vCPUs (AMD EPYC)."]}